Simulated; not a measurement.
{"formula": "MgWO4", "space_group": "P2/c", "property": "how the gap and the moments change with volume and pressure", "method": {"name": "a calculation under pressure, starting from the crystal as relaxed in r²SCAN", "program": "our DFT code", "run_in": "r²SCAN", "as_run": ["Our DFT code calculated the response to pressure, in r²SCAN."], "in_general": "The crystal is held at 2% less and more volume, or 1% if its gap is narrow, with its shape and atoms relaxed, in the ground state's own method and magnetic order. The gap is that method's own, and not a hybrid's. No slope counts where the two sides differ widely, as when another band edge or spin state takes over. Our DFT code or VASP gives each cell's forces, stress, moments and levels. Our DFT code relaxes the atoms, and our own scripts do so for VASP, whose stress they correct for its cutoff. They also choose the cells and take differences."}, "structure": {"cell": {"a": 4.685, "b": 5.687, "c": 4.923, "beta": 90.5}, "sites": [["Mg", "2e", 0, 0.1712, 0.25], ["W", "2f", 0.5, 0.6827, 0.25], ["O", "4g", 0.243, 0.1229, 0.5995], ["O", "4g", 0.284, 0.3925, 0.0634]], "relaxed_in": "r²SCAN", "starting_structure": "a measured one from the Crystallography Open Database"}, "values": {"gap's_slope_with_the_logarithm_of_the_volume_in_eV": -0.98, "gap's_slope_with_pressure_in_meV_per_GPa": 6.6, "least_direct_gap's_slope_with_the_logarithm_of_the_volume_in_eV": -1.23, "growth_of_the_moments_for_1%_more_volume_in_%": null, "bulk_modulus_under_hydrostatic_pressure_in_GPa": 149}, "notes_on_the_results": {"notes": ["Our DFT code calculated the response to pressure, in r²SCAN.", "Under pressure: with 2% less and more volume (steps of 0.02 in ln V), and the shape and atoms relaxed, the pressure changes by +3.12 and −2.82 GPa, which is a bulk modulus of 149 GPa. Each 1% of volume changes a by 0.37%, b by 0.38% and c by 0.26%.", "The r²SCAN gap changes by +20 meV when squeezed and by −19 meV when stretched, so dE/d ln V is −0.98 eV and dE/dP is 6.6 meV per GPa.", "The least direct gap changes by +25 meV when squeezed and by −24 meV when stretched, so its dE/d ln V is −1.23 eV and its dE/dP is 8.3 meV per GPa."]}, "run_times": {"this_calculation": ["Our DFT code, r²SCAN relaxation in a fixed cell, 7 runs (12 atoms, 300 k-points): from 16 s (2 steps) to 86 s (7 steps) on 16 vCPUs, summing to 4.7 min.", "Our DFT code, r²SCAN single point with band energies, 3 runs (12 atoms, 72 k-points): from 10 s to 14 s (both of those: bands at 97 k-points) on 4 vCPUs, summing to 35 s.", "Together these used 78 vCPU-minutes."]}}